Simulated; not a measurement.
{"formula": "CuScO2", "space_group": "P6_3/mmc", "property": "point defect", "of": {"defect": "Co on Sc's site"}, "method": {"name": "r²SCAN supercell at one k-point, searched from several starting structures in PBEsol, corrected for its size, and set against HSE06's band edges", "program": "VASP 6.6.1, with our DFT code for the band edges and the permittivity, and pydefect 0.10.1 for the correction", "known_error": "Twenty-nine levels of Ti to Cu, nearly all in tetrahedral semiconductors, were 0.2 eV from measured ones on average, but both in gaps of over 3.5 eV were 0.8 too high; formation energies were 0.5 eV off for Schottky and Frenkel pairs, nearly all in halides, and a like calculation of neutral oxygen vacancies was 0.8 eV off."}, "notes": ["Charges from +2 to −2 were calculated, in a supercell of 72 atoms whose images lie 9.6 Å apart. There, at one mean-value k-point, away from Γ, VASP relaxed 23 defect structures with PBEsol, and then, with r²SCAN, the best at each charge that the defect held. A relaxation stops, often at its first step in the second functional, once it is predicted to gain under 4 meV more in the first or 8 meV in the second, and that gain is counted. One that runs out of steps may have up to 50 meV left. The size correction (after Kumagai and Oba) uses a static permittivity of 8.0 to 14.7 by axis.", "The remaining notes are on the crystal's structure and ground state.", "r²SCAN binds monovalent Cu in oxides too weakly against divalent Cu and the metal, by about 0.1 eV for each Cu atom in our test against measurement. So it makes Cu₂O unstable against CuO and Cu, though the real one is stable.", "r²SCAN puts Cu's and Ag's filled d levels too high, so such a compound's gap is typically 0.8 to 1.5 eV too narrow, and can close."], "caution": "Some of these results are doubtful; see the notes after them.", "structure": {"cell": {"a": 3.216, "c": 11.351}, "sites": [["Cu", "2c", "1/3", "2/3", 0.25], ["Sc", "2a", 0, 0, 0], ["O", "4f", "1/3", "2/3", 0.0895]], "relaxed_in": "r²SCAN", "starting_structure": "a measured one from the Crystallography Open Database"}, "values": {"host_band_gap_eV": 3.67, "stable_charges": [0, -1, -2], "transition_levels": [{"charges": "0/-1", "above_valence_band_eV": 1.23, "below_conduction_band_eV": 2.43}, {"charges": "-1/-2", "above_valence_band_eV": 3.43, "below_conduction_band_eV": 0.23}], "formation_energy_with_fermi_level_at_valence_band_top_eV": {"0": 0.82, "-1": 2.05, "-2": 5.49}, "formation_energy_with_fermi_level_in_mid_gap_eV": 0.22, "growth_for_these_energies": {"favours_the_defect": "most", "chemical_potentials_from_elements_at_0_K_eV": {"Co": -1.35, "Sc": -7.33}, "in_equilibrium_with": ["the phases into which the crystal would decompose, in its place", "solid CuCoO₂ from the Materials Project"]}, "unpaired_electrons": {"0": 0, "-1": 3, "-2": 2}, "capture_of_a_carrier": {"charge_before": -2, "captures": "hole", "zero_phonon_line_eV": 3.43, "relaxation_energy_eV": 0.43, "mean_phonon_energy_meV": 56, "huang_rhys_factor": 7.6, "classical_barrier_to_nonradiative_capture_eV": 5.29, "emission_peak_if_radiative_eV": 3.0, "emission_width_at_300_K_eV": 0.41}}, "ground_state": {"method": "r²SCAN", "program": "our DFT code", "energy_above_hull_meV_per_atom": 12, "magnetic_order": "none"}, "notes_on_the_results": {"notes": ["Aligned by the mean electrostatic potential, HSE06's valence-band top lies 0.69 eV below r²SCAN's, and its conduction-band bottom 0.36 eV above r²SCAN's, whose gap is 2.62 eV with the supercell's settings. Unless it is said below, a deep level stays put while those edges move, so its depth changes by that edge's shift.", "At a charge of 0, it has 6 O at 1.98 Å, where Sc had 6 O at 2.12 Å. At a charge of −1, with three unpaired electrons and 90% of the atoms' spin on one Co, it has 6 O at 2.14 Å, where Sc had 6 O at 2.12 Å. At a charge of −2, with two unpaired electrons and 90% of the atoms' spin on one Co, it has 6 O at 2.21 Å, where Sc had 6 O at 2.12 Å.", "These energies put the crystal 12 meV per atom above its competing phases of other formulas, which is within the functional's error, so it is taken as level with them, which narrows the chemical potentials' range or fixes them.", "At a charge of −2 the defect can capture a hole from the valence-band top, which frees 3.43 eV. The atoms then move, by 1.5 amu^½ Å in mass-weighted distance, and give 0.43 eV to phonons, so the emission peaks at 3.00 eV. Of that relaxation, 0.21 eV is the correction for the cell's size, mostly for the ions' polarisation beyond it. The motion and its forces are only those within the cell. By the forces that set off that motion, the phonons' mean energy is 56 meV, and so the Huang–Rhys factor is 7.6. That makes the band 0.36 eV wide at half its height in the cold, and 0.41 eV at 300 K. The two states' parabolas cross 5.3 eV up, which is the classical barrier to capture without light. Any error in HSE06's gap passes into these energies. Stiff modes rule the phonons' mean energy, so the Huang–Rhys factor is a lower bound. This isn't the light of a transition within Co's own d or f shells, which wasn't calculated. In our tests in GaN, this method's emission peaks were 0.15 to 0.9 eV too low.", "Where Co has a partly filled d or f shell, its levels are less sure, since r²SCAN misplaces such a shell. That near the conduction-band bottom, and at so high a charge, (−1/−2) may not lie in the gap at all, given the error of the correction for the cell's size.", "O₂ is taken as no richer than at 1000 K and 1 bar, and all else is at 0 K. With the Fermi level less than 1.61 eV below the conduction-band bottom its energy is below zero, so it would form until it had pushed the Fermi level back.", "The level (−1/−2) lies inside r²SCAN's own conduction band, and would leave the gap if it moved with that edge to HSE06's. By this method, the last electron at a charge of −2 is bound hardly more deeply, if at all, than one that traps itself in the perfect crystal, which gains perhaps 0.50 eV with its self-interaction avoided. So it may belong or pass to the host, and that charge may not be stable. An electron that might trap itself beside it wasn't sought. Only the nearest neighbours are listed, so longer bonds may be left out. HSE06 often makes so wide a gap too narrow, by a few tenths of an eV or, in the widest, by over 2 eV, so levels may lie further from one edge or both than is given, and one just inside the true gap may be missed. The edges' error also passes into the formation energies of charged states, and of those with a shallow or localised carrier."]}, "run_times": {"this_property": ["Our DFT code, r²SCAN single point (8 atoms, 98 k-points): 5 s on 4 vCPUs (AMD EPYC).", "Our DFT code, HSE06 single point with band energies (8 atoms, 98 k-points, bands at 4 k-points): 30 s on 16 vCPUs (AMD EPYC).", "Our DFT code, r²SCAN single point with band energies (8 atoms, 243 k-points, bands at 4 k-points): 5 s on 4 vCPUs (AMD EPYC).", "Our DFT code, r²SCAN DFPT Γ-point phonons, permittivity and Born charges with their ground state (8 atoms, 243 k-points, further k-points of its own for the field's response): 18 s on 16 vCPUs (AMD EPYC).", "pydefect, finite-size charge corrections, 32 runs: 2 to 6 s each on 4 vCPUs, summing to 87 s.", "Its runs, timed or not, include those on the perfect crystal, and any on an element, but not those behind its hull of competing phases."]}}